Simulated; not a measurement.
{"formula": "Y3Rh2Ir", "space_group": "P-3m1", "property": "orbital make-up of the electronic states", "method": {"name": "r²SCAN, with Löwdin's projections of the states", "program": "our DFT code", "known_error": "In our tests on 61 crystals, our DFT code and VASP agreed within 0.05 eV on a centre and 1 point on a share nine times in ten, but another choice of orbitals often changes a share by 10 to 60% of itself, and typically moves a centre by 0.1 eV, or by 0.3 for an early metal's d and 0.7 for a metal's p."}, "notes": ["Our DFT code projects the states on free atoms' orbitals, made orthogonal by Löwdin's method, and our own script averages over energy, so counts and shares are approximate.", "A shell's centre is the mean energy of the middle 80% of its filled states, over all its element's atoms, and its marks are the means around their 10% and 90% points. Its count includes its share of the bonds, so a formally empty shell has one too.", "Energies are from the Fermi level, and states are counted down to −12 eV, or −17 for Y 4d. A shell may have gaps between its marks, so its centre is a mean and needn't be a level. Weight in a distant band can pull a mark far out, and the centre too.", "Densities of states are of both spins, and are converged to about 5%, except beside narrow peaks and in dips. Those at the Fermi level are averaged over about 0.1 eV, so beside a steep edge they take in its tail.", "The rest of the states lies in shells that aren't named, such as most elements' outer s, or in no orbital, as between the atoms. Most metals' empty p shells aren't projected on, so their neighbours' counts and shares take in part of that weight.", "The d shell of Y is wide enough to take in part of the neighbours' states, so its weight in the filled states and at the Fermi level can be too high.", "These states are calculated without spin–orbit coupling, which would split Ir 5d."], "values": {"filled_shells": {"Y 4d": {"electrons_per_atom": 2.0, "centre_eV": -2.6, "lower_mark_eV": -4.0, "upper_mark_eV": -0.8}, "Rh 4d": {"electrons_per_atom": 8.4, "centre_eV": -2.36, "lower_mark_eV": -3.4, "upper_mark_eV": -1.3}, "Ir 5d": {"electrons_per_atom": 8.1, "centre_eV": -2.57, "lower_mark_eV": -3.6, "upper_mark_eV": -1.4}}, "states_at_the_fermi_level_per_eV_per_atom": 0.42, "mean_states_per_eV_per_atom_in_ranges_from_the_fermi_level": {"−1.5 to 0 eV": 0.52, "−0.3 to 0 eV": 0.39, "0 to 0.3 eV": 0.38, "0 to 1.5 eV": 0.56}, "shares_at_the_fermi_level_percent": {"Rh 4d": 43, "Y 4d": 28, "Ir 5d": 11, "the rest": 18}, "states_at_the_fermi_level_per_eV_per_atom_of_its_element": {"Y 4d": 0.24, "Rh 4d": 0.55, "Ir 5d": 0.27}}, "structure": {"cell": {"a": 4.829, "c": 11.836}, "sites": [["Y", "2c", 0, 0, 0.2492], ["Y", "2d", "1/3", "2/3", 0.0834], ["Y", "2d", "1/3", "2/3", 0.5841], ["Rh", "1a", 0, 0, 0], ["Rh", "1b", 0, 0, 0.5], ["Rh", "2d", "1/3", "2/3", 0.335], ["Ir", "2d", "1/3", "2/3", 0.8333]], "relaxed_in": "r²SCAN", "starting_structure": "a calculated one from the Alexandria database"}, "ground_state": {"method": "r²SCAN", "program": "our DFT code", "energy_above_hull_meV_per_atom": 0, "magnetic_order": "none"}, "notes_on_the_results": {"notes": ["Within 1.5 eV of the Fermi level the density of states, per eV and atom and averaged over about 0.1 eV, is highest (1.36) at the lower end of that range. Within 1.5 eV of the Fermi level it is lowest (0.35) at −0.40 eV."]}, "run_times": {"this_property": ["Our DFT code, r²SCAN single point with density of states (12 atoms, 243 k-points, 1,536-point k-mesh for the density of states): 24 s on 16 vCPUs (AMD EPYC)."]}}